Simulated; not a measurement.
{"formula": "BaCu4As2", "space_group": "R-3m", "property": "shifts of the vibrations at Γ with pressure", "method": {"name": "harmonic modes at Γ, from force constants by perturbation theory in r²SCAN, in cells with 2% less and more volume, with the shape and atoms relaxed", "program": "The DFT code, with our own scripts for the modes and their slopes", "known_error": "In our only test on a metal, Sb, the slope was nearly twice the measured one, while in 14 insulators without moments, half of 62 measured slopes, all under 10 cm⁻¹ per GPa, were met within 0.4."}, "notes": ["A Grüneisen parameter is −d ln ν/d ln V, and a slope is that times the frequency over the bulk modulus, both at zero pressure and 0 K.", "Under 50 cm⁻¹ neither a Grüneisen parameter nor a slope counts as a value, since a small error in the forces can change them much.", "In our tests, two codes' Grüneisen parameters differed by up to 0.15 for lines above 170 cm⁻¹, and mostly by up to 0.4 for those from 90 to 150, and none under 90 was compared. For a line near 90 cm⁻¹ that pressure softens fast, they were −5.9 and −4.4.", "In our tests on 20 non-magnetic metals in r²SCAN, 1.5 times the k-points along each axis changed the highest line's Grüneisen parameter by 3% or less in 18, and by 10 and 14% in the other two.", "The k-points can move a metal's low modes far: in our tests a denser mesh raised one by half in one metal, and made a large imaginary one real in another.", "Wavevectors q are in the reciprocal axes of the conventional cell.", "The remaining notes are on the crystal's structure and ground state.", "A real form can lie above another if it is made at high pressure or temperature. DFT can also misrank two forms, as r²SCAN puts rutile above anatase, and hcp Co above bcc."], "caution": "Some of these results are doubtful; see the notes after them.", "values": {"highest_mode_slope_cm-1_per_GPa": 2.3, "highest_mode_gruneisen_parameter": 0.95, "least_gruneisen_parameter_of_modes_from_50_cm-1": 0.95, "modes": [{"frequency_cm-1": 49, "symmetry": "Eg", "allowed_in": "Raman", "gruneisen_parameter": null, "slope_cm-1_per_GPa": null, "kinetic_energy_and_motion": "Cu 59%, As 41%"}, {"frequency_cm-1": 60, "symmetry": "Eu", "allowed_in": "infrared", "gruneisen_parameter": 6.8, "slope_cm-1_per_GPa": 5.0, "kinetic_energy_and_motion": "Cu 62%, Ba 29%"}, {"frequency_cm-1": 86, "symmetry": "A2u", "allowed_in": "infrared", "gruneisen_parameter": 1.3, "slope_cm-1_per_GPa": 1.4, "kinetic_energy_and_motion": "Cu 92%"}, {"frequency_cm-1": 101, "symmetry": "Eu", "allowed_in": "infrared", "gruneisen_parameter": 3.3, "slope_cm-1_per_GPa": 4.0, "kinetic_energy_and_motion": "Ba 45%, As 32%, Cu 23%"}, {"frequency_cm-1": 103, "symmetry": "A1g", "allowed_in": "Raman", "gruneisen_parameter": 2.1, "slope_cm-1_per_GPa": 2.6, "kinetic_energy_and_motion": "Cu 100%"}, {"frequency_cm-1": 113, "symmetry": "A1g", "allowed_in": "Raman", "gruneisen_parameter": 2.0, "slope_cm-1_per_GPa": 2.7, "kinetic_energy_and_motion": "Cu 79%, As 21%"}, {"frequency_cm-1": 114, "symmetry": "A2u", "allowed_in": "infrared", "gruneisen_parameter": 2.8, "slope_cm-1_per_GPa": 3.9, "kinetic_energy_and_motion": "Ba 73%, Cu 16%"}, {"frequency_cm-1": 135, "symmetry": "Eg", "allowed_in": "Raman", "gruneisen_parameter": 3.1, "slope_cm-1_per_GPa": 5.1, "kinetic_energy_and_motion": "Cu 69%, As 31%; stretches Cu–As"}, {"frequency_cm-1": 190, "symmetry": "Eu", "allowed_in": "infrared", "gruneisen_parameter": 2.43, "slope_cm-1_per_GPa": 5.6, "kinetic_energy_and_motion": "Cu 68%, As 31%; stretches Cu–As"}, {"frequency_cm-1": 191, "symmetry": "Eg", "allowed_in": "Raman", "gruneisen_parameter": 2.4, "slope_cm-1_per_GPa": 5.5, "kinetic_energy_and_motion": "Cu 72%, As 28%; stretches Cu–As"}, {"frequency_cm-1": 193, "symmetry": "A2u", "allowed_in": "infrared", "gruneisen_parameter": 1.16, "slope_cm-1_per_GPa": 2.7, "kinetic_energy_and_motion": "As 55%, Cu 45%; stretches Cu–As"}, {"frequency_cm-1": 201, "symmetry": "A1g", "allowed_in": "Raman", "gruneisen_parameter": 0.95, "slope_cm-1_per_GPa": 2.3, "kinetic_energy_and_motion": "As 79%, Cu 21%; stretches Cu–As"}], "bulk_modulus_GPa": 83, "percent_change_of_axes_for_1_percent_of_volume": {"a": 0.3, "c": 0.39}}, "structure": {"cell": {"a": 4.189, "c": 24.705}, "sites": [["Ba", "3a", 0, 0, 0], ["Cu", "6c", 0, 0, 0.1445], ["Cu", "6c", 0, 0, 0.4442], ["As", "6c", 0, 0, 0.2428]], "relaxed_in": "r²SCAN", "starting_structure": "a measured one from the Crystallography Open Database"}, "ground_state": {"method": "r²SCAN", "program": "dft", "energy_above_hull_meV_per_atom": 47, "magnetic_order": "none"}, "notes_on_the_results": {"notes": ["If it's really a metal, free electrons largely hide the infrared lines.", "Its harmonic spectrum, by frozen waves, has a mode of 45i cm⁻¹ at q = (1/2, 0, 1/2), so the crystal may distort at 0 K, and all of this is for the undistorted structure.", "The remaining notes are on the crystal's structure and ground state.", "Another structure of this formula, one from Alexandria in space group Cmmm, lies 29 meV per atom below the crystal."]}, "run_times": {"this_property": ["r²SCAN relaxation in a fixed cell, 5 runs (7 atoms, 722 k-points): from 8 s (1 step) to 11 s (4 steps) on 16 vCPUs (AMD EPYC), summing to 47 s.", "r²SCAN DFPT Γ-point phonons with their ground state, 3 runs (7 atoms, 722 k-points): 15 to 18 min each on 16 vCPUs (AMD EPYC), summing to 51 min.", "Together these used 14 vCPU-hours."]}}